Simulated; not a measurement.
{"formula": "ZnAlAsSe", "space_group": "R3m", "property": "point defect", "of": {"defect": "interstitial H"}, "method": {"name": "r²SCAN supercell at one k-point, searched from several starting structures in PBEsol, corrected for its size, and set against HSE06's band edges", "program": "VASP 6.6.1, with our DFT code for the band edges and the permittivity, and pydefect 0.10.1 for the correction", "known_error": "Hydrogen's levels were 0.07 eV from measured ones on average in eight semiconductors; formation energies were 0.5 eV off for Schottky and Frenkel pairs, nearly all in halides, and a like calculation of neutral oxygen vacancies was 0.8 eV off."}, "notes": ["Charges from +1 to −1 were calculated, in a supercell of 48 atoms whose images lie 10.6 Å apart. There, at one mean-value k-point, away from Γ, VASP relaxed eleven defect structures with PBEsol, and then, with r²SCAN, the best at each charge that the defect held. A relaxation stops, often at its first step in the second functional, once it is predicted to gain under 4 meV more in the first or 8 meV in the second, and that gain is counted. One that runs out of steps may have up to 50 meV left. The size correction (after Kumagai and Oba) uses a static permittivity of 10.0.", "H₂ is taken as no richer than at 1000 K and 1 bar, and all else is at 0 K.", "Only its likeliest places were calculated, so a lower one may have been missed. Only the nearest neighbours are listed, so longer bonds may be left out. HSE06 often makes so wide a gap too narrow, by a few tenths of an eV or, in the widest, by over 2 eV, so levels may lie further from one edge or both than is given, and one just inside the true gap may be missed. The edges' error also passes into the formation energies of charged states, and of those with a shallow or localised carrier.", "The remaining notes are on the crystal's structure and ground state.", "The gap in r²SCAN is typically 20 to 30% too narrow, by our tests."], "caution": "Some of these results are doubtful; see the notes after them.", "structure": {"cell": {"a": 4.011, "c": 19.629}, "sites": [["Zn", "3a", 0, 0, 0], ["Al", "3a", 0, 0, 0.496], ["As", "3a", 0, 0, 0.1234], ["Se", "3a", 0, 0, 0.6205]], "relaxed_in": "r²SCAN", "starting_structure": "a calculated one, made by putting other elements into a structure from the Materials Project or the Crystallography Open Database and relaxing it with the learned potential PET-OMat"}, "values": {"host_band_gap_eV": 2.42, "stable_charges": [1, -1], "transition_levels": [{"charges": "+1/-1", "above_valence_band_eV": 1.38, "below_conduction_band_eV": 1.04}], "formation_energy_with_fermi_level_at_valence_band_top_eV": {"+1": 0.68, "-1": 3.44}, "formation_energy_with_fermi_level_in_mid_gap_eV": 1.89, "growth_for_these_energies": {"favours_the_defect": "most", "chemical_potentials_from_elements_at_0_K_eV": {"H": -0.71}, "in_equilibrium_with": ["H₂ gas at 1000 K and 1 bar"]}}, "ground_state": {"method": "r²SCAN", "program": "our DFT code", "energy_above_hull_meV_per_atom": 1, "magnetic_order": "none"}, "notes_on_the_results": {"notes": ["Aligned by the mean electrostatic potential, HSE06's valence-band top lies 0.25 eV below r²SCAN's, and its conduction-band bottom 0.17 eV above r²SCAN's, whose gap is 2.00 eV with the supercell's settings. Unless it is said below, a deep level stays put while those edges move, so its depth changes by that edge's shift.", "The level (+1/−1) takes more than one electron at once (negative U), and there the charge 0 lies 0.60 eV higher with its electron self-trapped (and its self-interaction taken out).", "At a charge of +1, it has 1 As at 1.54 Å. At a charge of −1, it has 2 Al at 1.81 to 1.86 Å.", "These further numbers aren't settled. The distortion that traps the electron costs 0.72 eV, so that its light would peak at 1.27 eV.", "With the Fermi level at the valence-band top, the formation energy is 2.66 eV at a charge of 0. By these runs that charge is never stable."]}, "run_times": {"this_property": ["Our DFT code, r²SCAN single point (4 atoms, 108 k-points): 3 s on 4 vCPUs (AMD EPYC 9R45).", "Our DFT code, HSE06 single point (4 atoms, 108 k-points): 9 s on 16 vCPUs (AMD EPYC).", "Our DFT code, r²SCAN single point with band energies (4 atoms, 196 k-points, bands at 4 k-points): 8 s on 4 vCPUs (AMD EPYC).", "Our DFT code, r²SCAN DFPT Γ-point phonons, permittivity and Born charges with their ground state (4 atoms, 196 k-points, further k-points of its own for the field's response): 57 s on 4 vCPUs (Intel Xeon 6975P-C).", "pydefect, finite-size charge corrections, 16 runs: 2 to 3 s each on 4 vCPUs (AMD EPYC), summing to 40 s.", "Its runs, timed or not, include those on the perfect crystal, and any on an element, but not those behind its hull of competing phases."]}}